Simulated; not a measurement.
{"formula": "SbO2F", "space_group": "Cc", "property": "point defect", "of": {"defect": "interstitial O"}, "method": {"name": "r²SCAN supercell at one k-point, searched from several starting structures in PBEsol, relaxed in VASP, given its energies by single points in our DFT code, corrected for its size, and set against HSE06's band edges", "program": "VASP 6.6.1 for the supercells' structures, with our DFT code for their energies, our DFT code for the band edges and the permittivity, and pydefect 0.10.1 for the correction", "known_error": "This sort of defect wasn't checked systematically, but donors' levels deeper than 0.1 eV were 0.4 eV from measured ones on average, and anion vacancies' 0.6 eV; formation energies were 0.5 eV off for Schottky and Frenkel pairs, nearly all in halides, and a like calculation of neutral oxygen vacancies was 0.8 eV off. All those tests but the oxygen vacancies' had VASP's energies for the supercells, and not our DFT code's. The cells weren't relaxed again in our DFT code, which would usually change the energies only slightly. A capture's relaxation and emission peak are more sensitive to that."}, "notes": ["Charges from +2 to −2 were calculated, in a supercell of 64 atoms whose images lie 10.1 Å apart. There, at one mean-value k-point, away from Γ, VASP relaxed 37 defect structures with PBEsol, and then, with r²SCAN, the best at each charge that the defect held. A relaxation stops, often at its first step in the second functional, once it is predicted to gain under 4 meV more in the first or 8 meV in the second, and that gain is counted. One that runs out of steps may have up to 50 meV left. The size correction (after Kumagai and Oba) uses a static permittivity of 8.8 to 14.1 by axis.", "By these energies the crystal can't form from F₂ and O₂ at 1000 K and 1 bar (−1.09 eV for F and −1.10 eV for O), so, of the growths that its competing phases allow, the one that needs the least of those gases is taken, whether or not it is the best. These energies put the crystal 7 meV per atom above its competing phases of other formulas, which is within the functional's error, so it is taken as level with them, which narrows the chemical potentials' range or fixes them. From its element at 0 K, whatever else that would form, it costs 0.31 eV less.", "The remaining notes are on the crystal's structure and ground state.", "The gap in r²SCAN is typically 20 to 30% too narrow, by our tests."], "caution": "The crystal's structure or ground state is in some doubt; see the notes after the results.", "values": {"host_band_gap_eV": 3.23, "stable_charges": [2, 0, -2], "transition_levels": [{"charges": "+2/0", "above_valence_band_eV": 1.85, "below_conduction_band_eV": 1.38}, {"charges": "0/-2", "above_valence_band_eV": 2.54, "below_conduction_band_eV": 0.69}], "formation_energy_with_fermi_level_at_valence_band_top_eV": {"+2": -0.75, "+1": 1.23, "0": 2.96, "-1": 6.25, "-2": 8.04}, "formation_energy_with_fermi_level_in_mid_gap_eV": 2.49, "growth_for_these_energies": {"chemical_potentials_from_elements_at_0_K_eV": {"O": -0.31}, "in_equilibrium_with": ["the phases into which the crystal would decompose, in its place", "solid Sb₂O₅", "solid SbOF₃ (structure by analogy)", "solid SbF₄ from the Materials Project"]}, "capture_of_a_carrier": {"charge_before": 0, "captures": "hole", "zero_phonon_line_eV": 1.72, "relaxation_energy_eV": null, "mean_phonon_energy_meV": null, "huang_rhys_factor": null, "classical_barrier_to_nonradiative_capture_eV": null, "emission_peak_if_radiative_eV": null, "emission_width_at_300_K_eV": null}}, "structure": {"cell": {"a": 8.618, "b": 5.17, "c": 5.468, "beta": 124.58}, "sites": [["Sb", "4a", 0, 0.2185, 0], ["O", "4a", 0.0665, 0.0781, 0.7489], ["O", "4a", 0.2403, 0.3804, 0.2622], ["F", "4a", 0.4315, 0.0559, 0.7495]], "relaxed_in": "r²SCAN", "starting_structure": "a calculated one from the Materials Project"}, "ground_state": {"method": "r²SCAN", "program": "our DFT code", "energy_above_hull_meV_per_atom": 24, "magnetic_order": "none"}, "notes_on_the_results": {"notes": ["Aligned by the mean electrostatic potential, HSE06's valence-band top lies 0.92 eV below r²SCAN's, and its conduction-band bottom 0.24 eV above r²SCAN's, whose gap is 2.08 eV with the supercell's settings. These values leave out spin–orbit coupling, which hardly changes the ground state's gap. Unless it is said below, a deep level stays put while those edges move, so its depth changes by that edge's shift.", "The formation energies and levels are from single points in our DFT code with r²SCAN, at the same k-point, on the structures that VASP relaxed: the perfect cell's and the defect's at charges of +2, +1, 0, −1 and −2. The elements' energies are our DFT code's too, as the chemical potentials are. The structures, the spins, the orbitals that decide which states count and the relaxation that follows a capture are VASP's. So are r²SCAN's own gap and band edges above, and the energy by which the perfect crystal traps a carrier, which therefore compares only roughly with the energies here.", "The level (+2/0) takes more than one electron at once (negative U), and there the charge +1 lies 0.13 eV higher. The level (0/−2) takes more than one electron at once (negative U), and there the charge −1 lies 0.76 eV higher.", "At a charge of −2, it has 2 Sb at 1.97 Å, and one F atom has moved 3.3 Å away from it. At a charge of 0, it has 1 O at 1.41 Å, and one O atom has moved 0.8 Å away from it. At a charge of +2, it has 2 O at 1.39 to 1.53 Å.", "At a charge of 0 the defect can capture a hole from the valence-band top, which frees 1.72 eV. The energy that the atoms then give to phonons is uncertain, since before they move the captured carrier may lie partly in a band, so it isn't given, and nor is what follows from it. Any error in HSE06's gap passes into these energies. This capture is at the level (+1/0), 1.72 eV above the valence-band top and 1.51 eV below the conduction-band bottom. That isn't among the levels above, since the state at a charge of +1 misses being stable by 0.13 eV where it comes nearest. In that state, with one unpaired electron and 83% of the atoms' spin on two O, it has 1 O at 1.32 Å. The hole is taken from its band's edge, though by this method it first traps itself in this crystal, by 0.87 eV, which would lower the zero-phonon line by as much.", "At charges of +2, 0 and −2, eleven of the structures began with this O exchanged with a nearby F. Low-lying results were relaxed at neighbouring charges too. The promising ones were relaxed with r²SCAN too, and were to count only where they lay over 0.05 eV below the best other structure. In VASP's runs with r²SCAN, those led to a lower structure than the rest of the search did, by 0.08 eV at −1 and 0.99 eV at −2. At −1 and −2 this O has taken the place of one F, and lies 0.12 to 0.17 Å from that site. So the defect is there really O on F's site, with an interstitial F 3.04 to 3.11 Å away. At −2 that F has 2 Sb at 2.05 to 2.15 Å, 1 F at 2.18 Å and 2 O at 2.36 Å. No barrier between the forms was calculated, so a higher one may persist, with other levels. Not every stable charge has that form, and a level between two forms holds only in equilibrium, since the atoms have to change places. At −1 a structure with this O on F's site and one with it as an ordinary interstitial are about equally low, so which of them the defect takes is uncertain. Once this O has the site of one F, and that atom lies about 3.2 Å away or more, the two are taken as separate defects, and aren't counted here. Those may together cost less.", "With the Fermi level less than 0.37 eV above the valence-band top its energy is below zero, so it would form until it had pushed the Fermi level back.", "Each charge's spin was chosen at a k-point that splits degenerate levels, and in PBEsol unless another came close there, so a higher one may be the true one. Only its likeliest places were calculated, so a lower one may have been missed. Only the nearest neighbours are listed, so longer bonds may be left out. HSE06 often makes so wide a gap too narrow, by a few tenths of an eV or, in the widest, by over 2 eV, so levels may lie further from one edge or both than is given, and one just inside the true gap may be missed. The edges' error also passes into the formation energies of charged states, and of those with a shallow or localised carrier.", "The remaining notes are on the crystal's structure and ground state.", "The crystal lies 24 meV per atom above another structure of this formula, one from our own calculations in space group P2_1/c, whose strongest bonds, judged by their lengths, form layers."]}, "run_times": {"this_property": ["Our DFT code, r²SCAN single point, 7 runs: from 8 s (8 atoms, 100 k-points) to 63 s (65 atoms, 1 k-point, spin-polarised, charged cell) on 4 vCPUs (Intel Xeon), summing to 3.7 min.", "Our DFT code, HSE06 single point with band energies (8 atoms, 100 k-points, bands at 2 k-points): 24 s on 16 vCPUs (Intel Xeon).", "Our DFT code, r²SCAN single point with band energies (8 atoms, 196 k-points, bands at 4 k-points): 11 s on 4 vCPUs (Intel Xeon).", "Our DFT code, r²SCAN DFPT Γ-point phonons, permittivity and Born charges with their ground state (8 atoms, 144 k-points, further k-points of its own for the field's response): 36 s on 16 vCPUs (Intel Xeon).", "pydefect, finite-size charge corrections, 31 runs: 2 to 4 s each on 4 vCPUs (AMD EPYC), summing to 85 s.", "Its runs, timed or not, include those on the perfect crystal, and any on an element, but not those behind its hull of competing phases."]}}